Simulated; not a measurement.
{"formula": "SrCaIrAl", "space_group": "R3m", "property": "electric field gradients and quadrupole couplings", "method": {"name": "r²SCAN+rVV10", "program": "dft", "known_error": "These runs use's own PAW data, which differ from the ground state's."}, "notes": ["The gradients are for atoms at rest. Vzz is the tensor's principal value of largest size. A coupling is the size of eQVzz/h, for the isotope's tabulated quadrupole moment Q (Stone, IAEA, INDC(NDS)-0833, 2021).", "Spin–orbit coupling is left out, which can move the gradients at and beside Ir. In our tests it moved some heavy elements' by next to nothing, and Bi's in Bi₂Se₃ by over half."], "caution": "Some of these results are doubtful; see the notes after them.", "values": {"sites": {"Sr": {"Vzz_1e21_V_per_m2": -1.86, "asymmetry": 0.0, "isotope": "87Sr", "quadrupole_coupling_size_MHz": 13.7, "highest_NQR_line_MHz": 2.28}, "Ca": {"Vzz_1e21_V_per_m2": 0.23, "asymmetry": 0.0, "isotope": "43Ca", "quadrupole_coupling_size_MHz": 0.226, "highest_NQR_line_MHz": 0.048}, "Ir": {"Vzz_1e21_V_per_m2": 6.5, "asymmetry": 0.0, "Vzz_axis": "along c", "isotope": "191Ir", "quadrupole_coupling_size_MHz": 128, "highest_NQR_line_MHz": 64.1}, "Al": {"Vzz_1e21_V_per_m2": 4.03, "asymmetry": 0.0, "isotope": "27Al", "quadrupole_coupling_size_MHz": 14.3, "highest_NQR_line_MHz": 4.29}}}, "structure": {"cell": {"a": 4.232, "c": 23.474}, "sites": [["Sr", "3a", 0, 0, 0], ["Ca", "3a", 0, 0, 0.1754], ["Ir", "3a", 0, 0, 0.4259], ["Al", "3a", 0, 0, 0.7601]], "relaxed_in": "r²SCAN+rVV10", "starting_structure": "a calculated one from the Alexandria database"}, "ground_state": {"method": "r²SCAN+rVV10", "program": "dft", "energy_above_hull_meV_per_atom": 69, "magnetic_order": "none"}, "notes_on_the_results": {"notes": ["By Löwdin's projections in the DFT code, Ir's d orbitals hold 8.33 electrons, and dxy + dx²−y² − (dxz + dyz)/2 − dz² is −0.12, with z along the axis of Vzz. These counts move charge from anions to cations, so they compare only between sites with like neighbours, and to about 0.03 electron. A positive imbalance makes Vzz more positive, but uneven p orbitals, which aren't counted, often outweigh it.", "The gradient at Ir is less sure than the known error says.", "At Sr, Ca and Al, a coarser mesh of k-points may change the gradient by up to a quarter, or by 0.04 × 10²¹ V/m² where it is small."]}, "run_times": {"this_property": ["r²SCAN+rVV10 single point with electric field gradients (4 atoms, 8,788 k-points): 5.3 min on 4 vCPUs (Intel Xeon).", "r²SCAN+rVV10 single point with electric field gradients on a coarser k-mesh as a check (4 atoms, 4,000 k-points): 73 s on 4 vCPUs (Intel Xeon).", "r²SCAN+rVV10 single point (4 atoms, 2,048 k-points): 62 s on 4 vCPUs (Intel Xeon).", "Together these used 30 vCPU-minutes."]}}